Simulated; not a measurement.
{"formula": "AgCuSbO4", "space_group": "Imma", "property": "electric field gradients and quadrupole couplings", "method": {"name": "r²SCAN+U (U = 3 eV on Cu)", "program": "dft", "known_error": "In our tests on 74 crystals, none a known magnet or with a U, 83 quadrupole couplings lay typically 10% from the measured ones, but small ones can be far off, and in four salts with nearly degenerate d orbitals Fe's Mössbauer splittings were mostly 1.6 to 3 times too large."}, "notes": ["The gradients are for atoms at rest. Vzz is the tensor's principal value of largest size. A coupling is the size of eQVzz/h, for the isotope's tabulated quadrupole moment Q (Stone, IAEA, INDC(NDS)-0833, 2021). A site's number counts its element's sites in the structure's order.", "Spin–orbit coupling is left out, which can move the gradients at and beside Sb. In our tests it moved some heavy elements' by next to nothing, and Bi's in Bi₂Se₃ by over half.", "The gradients are those of the magnetic state, whose order, uneven filling of the orbitals or slight distortion can give a site a gradient or an asymmetry that the structure's symmetry forbids. Where it makes a site's atoms differ, the largest is given. An NQR line leaves out the hyperfine field of that order, which would split it.", "The remaining notes are on the crystal's structure and ground state.", "In our tests on ten oxides and oxychlorides of divalent Cu, the gap in r²SCAN with a U missed measured ones by 0.4 eV on average, and was from 1.0 too narrow to 0.4 too wide.", "r²SCAN+U can choose the wrong magnetic order, or give one to a crystal that really has none.", "Where Cu is beyond divalent, the gap and the moments can be false: r²SCAN with a U gave both to LaCuO₃, whose films are paramagnetic metals (Wang et al., arXiv:2504.07369, 2025)."], "caution": "Some of these results are doubtful; see the notes after them.", "values": {"sites": {"Ag": {"Vzz_1e21_V_per_m2": 5.34, "asymmetry": 0.97}, "Cu": {"Vzz_1e21_V_per_m2": -11.0, "asymmetry": 0.3, "Vzz_axis": "at 88° to its shortest bond (to O)", "isotope": "63Cu", "quadrupole_coupling_size_MHz": 58.7, "highest_NQR_line_MHz": 29.8}, "Sb": {"Vzz_1e21_V_per_m2": 9.53, "asymmetry": 0.7, "isotope": "121Sb", "quadrupole_coupling_size_MHz": 125, "highest_NQR_line_MHz": 34.8}, "O1": {"Vzz_1e21_V_per_m2": 6.9, "asymmetry": 0.41, "isotope": "17O", "quadrupole_coupling_size_MHz": 4.27, "highest_NQR_line_MHz": 1.24}, "O2": {"Vzz_1e21_V_per_m2": 9.04, "asymmetry": 0.86, "isotope": "17O", "quadrupole_coupling_size_MHz": 5.6, "highest_NQR_line_MHz": 1.51}}}, "structure": {"cell": {"a": 5.695, "b": 6.17, "c": 10.211}, "sites": [["Ag", "4e", 0, 0.25, 0.6753], ["Cu", "4c", 0.25, 0.25, 0.25], ["Sb", "4a", 0, 0, 0], ["O", "8h", 0, 0.0429, 0.1948], ["O", "8i", 0.2283, 0.25, 0.9916]], "relaxed_in": "r²SCAN+U (U = 3 eV on Cu)", "starting_structure": "a calculated one from the Alexandria database"}, "ground_state": {"method": "r²SCAN+U", "program": "dft", "energy_above_hull_meV_per_atom": 48, "magnetic_order": "ferromagnetic", "kind_of_order_is_decided_in_this_method": false}, "notes_on_the_results": {"notes": ["By Löwdin's projections, Cu's d orbitals hold 9.31 electrons, and dxy + dx²−y² − (dxz + dyz)/2 − dz² is −0.61, with z along the axis of Vzz. These counts move charge from anions to cations, so they compare only between sites with like neighbours, and to about 0.03 electron. A positive imbalance makes Vzz more positive, but uneven p orbitals, which aren't counted, often outweigh it.", "Where the asymmetry is near 1, Vzz's sign and axis say little.", "The remaining notes are on the crystal's structure and ground state.", "The magnetic order is undecided, since the lowest states are too close to rank with confidence.", "The electrons with a U may settle in several states, and this is the lowest that a search found in this cell."]}, "run_times": {"this_property": ["r²SCAN+U single point with electric field gradients (14 atoms, 256 k-points, spin-polarised): 20 s on 16 vCPUs (AMD EPYC).", "r²SCAN+U single point (14 atoms, 256 k-points, spin-polarised): 21 s on 16 vCPUs (AMD EPYC).", "Together these used 11 vCPU-minutes."]}}